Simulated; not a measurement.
{"formula": "HfCoSb", "space_group": "F-43m", "property": "phonon spectrum", "method": {"name": "harmonic phonons by finite displacements in r²SCAN", "program": "The DFT code for the forces and phonopy 4.13 for the interpolation, with our own scripts for the force constants and sums", "known_error": "In our tests of r²SCAN on insulators without moments, the highest optical frequency at Γ, without any longitudinal shift, was typically 1.3% from the measured one (91 crystals) and the entropy at 298 K 1.2% (62), with nine in ten within about 6 and 4%, but one soft polar mode was 30% too low."}, "notes": ["The force constants are from frozen waves at 8 distinct wavevectors, on a superlattice that is at least 17 Å across.", "The LO–TO splitting is from Born charges and ε∞ found by perturbation theory with r²SCAN.", "The optical frequencies at Γ are without the shift of the longitudinal modes.", "The sums over the modes are given whether or not the crystal survives to each temperature, and leave out anharmonicity and thermal expansion.", "An instability between the calculated wavevectors could be missed, as could a weak one to a uniform strain.", "The Debye temperature is that of a Debye spectrum with the same mean frequency, and can lie far from the usual one, which rests on the sound waves.", "The dispersion's lines are in the reciprocal axes of the conventional cell, and run from Γ up to the wave that doubles the primitive cell. A point with * is interpolated, which is least sure for the lowest branches, and can make a real mode imaginary. At ζ = 0 the longitudinal modes have their shift for that direction.", "The values leave out spin–orbit coupling.", "The remaining notes are on the crystal's structure and ground state.", "The gap in r²SCAN is typically 20 to 30% too narrow, by our tests."], "values": {"has_imaginary_modes": false, "highest_frequency_cm-1": 287, "optical_frequencies_at_gamma_cm-1": [180, 180, 180, 236, 236, 236], "highest_longitudinal_frequency_at_gamma_cm-1": 287, "frequencies_at_zone_boundary_cm-1": {"X": [89, 100, 100, 181, 181, 212, 221, 221, 267], "L": [116, 116, 152, 153, 153, 182, 228, 228, 257]}, "dispersion_cm-1": {"(ζ, 0, 0)": {"ζ = 0": [0, 0, 0, 180, 180, 180, 236, 236, 287], "ζ = 1/4*": [36, 36, 71, 171, 181, 181, 234, 234, 287], "ζ = 1/2": [68, 68, 124, 157, 183, 183, 228, 228, 284], "ζ = 3/4*": [91, 91, 105, 183, 183, 191, 223, 223, 275], "ζ = 1": [89, 100, 100, 181, 181, 212, 221, 221, 267]}, "(ζ, ζ, 0)": {"ζ = 0": [0, 0, 0, 180, 180, 180, 236, 236, 287], "ζ = 1/4*": [51, 62, 92, 171, 173, 183, 232, 235, 281], "ζ = 1/2": [87, 115, 140, 150, 169, 191, 229, 230, 261], "ζ = 3/4*": [92, 113, 117, 165, 187, 204, 223, 226, 255], "ζ = 1": [89, 100, 100, 181, 181, 212, 221, 221, 267]}, "(ζ, ζ, ζ)": {"ζ = 0": [0, 0, 0, 180, 180, 180, 236, 236, 287], "ζ = 1/8*": [36, 36, 58, 178, 178, 180, 235, 235, 285], "ζ = 1/4": [71, 71, 108, 172, 172, 177, 233, 233, 277], "ζ = 3/8*": [101, 101, 142, 162, 162, 178, 230, 230, 264], "ζ = 1/2": [116, 116, 152, 153, 153, 182, 228, 228, 257]}}, "density_of_states": {"bin_width_cm-1": 20, "percent_of_modes": [0, 0, 1, 3, 10, 11, 7, 5, 13, 14, 2, 22, 5, 5, 1]}, "mean_frequency_cm-1": 174, "mean_frequency_by_element_cm-1": {"Hf": 133, "Co": 225, "Sb": 163}, "debye_temperature_of_the_mean_frequency_K": 333, "widest_gap_cm-1": 15, "branch_groups": [{"branches": 6, "range_cm-1": [0, 212], "kinetic_energy_percent": {"Hf": 48, "Sb": 44}}, {"branches": 2, "range_cm-1": [221, 236], "kinetic_energy_percent": {"Co": 79, "Sb": 16}}, {"branches": 1, "range_cm-1": [251, 287], "kinetic_energy_percent": {"Co": 90}}], "zero_point_energy_meV_per_atom": 32.3, "vibrational_free_energy_meV_per_atom": {"50 K": 32, "100 K": 29, "200 K": 12, "298 K": -16, "600 K": -145, "1000 K": -376}, "vibrational_entropy_J_per_K_mol_atoms": {"50 K": 2.4, "100 K": 9.7, "200 K": 22.8, "298 K": 31.9, "600 K": 48.7, "1000 K": 61.3}, "isochoric_heat_capacity_J_per_K_mol_atoms": {"50 K": 6.0, "100 K": 15.2, "200 K": 21.7, "298 K": 23.4, "600 K": 24.5, "1000 K": 24.8}, "isochoric_specific_heat_at_298_K_J_per_g_K": 0.195, "mean_on_site_force_constant_N_per_m": {"Hf": 206, "Co": 182, "Sb": 206}, "rms_displacement_along_one_axis_at_298_K_Å": {"Hf": 0.059, "Co": 0.061, "Sb": 0.06}, "rms_displacement_along_one_axis_at_0_K_Å": {"Hf": 0.028, "Co": 0.037, "Sb": 0.031}}, "measured": ["Measured: Debye temperature 340 K (polycrystal, from elastic constants, from speeds of sound)."], "structure": {"cell": {"a": 6.028}, "sites": [["Hf", "4a", 0, 0, 0], ["Co", "4c", 0.25, 0.25, 0.25], ["Sb", "4b", 0.5, 0.5, 0.5]], "relaxed_in": "r²SCAN", "starting_structure": "a calculated one from the Open Quantum Materials Database"}, "ground_state": {"method": "r²SCAN", "program": "dft", "energy_above_hull_meV_per_atom": 0, "magnetic_order": "none"}, "notes_on_the_results": {"notes": ["The zone's boundary is listed only where a wave doubles the cell. The softest mode there has 66% of its kinetic energy on Hf and 34% on Sb, and moves the atoms mostly along the wavevector. Hf moves furthest."]}, "run_times": {"this_property": ["r²SCAN single point, 8 runs: from 8 s (3 atoms, 8×8×8 k-mesh) to 40 s (6 atoms, 256 k-points) on 4 vCPUs (AMD EPYC), summing to 3.9 min.", "r²SCAN single point, 16 runs (12 atoms, 128 k-points): 16 to 24 s each on 16 vCPUs (AMD EPYC), summing to 5.3 min.", "r²SCAN DFPT permittivity and Born charges with their ground state (3 atoms, 7×7×7 k-mesh, further k-points of its own for the field's response): 12 s on 4 vCPUs (AMD EPYC).", "phonopy, phonon spectrum and thermal properties from given force constants (3 atoms): 2 s on 4 vCPUs (AMD EPYC).", "phonopy, phonon density of states from given force constants (3 atoms): 2 s on 4 vCPUs (AMD EPYC).", "phonopy, phonon dispersion from given force constants (3 atoms): 1 s on 4 vCPUs (AMD EPYC).", "Together these used 1.7 vCPU-hours."]}}